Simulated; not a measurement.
{"formula": "ScMg2Pd", "space_group": "F-43m", "property": "Bader charges", "method": {"name": "r²SCAN, with Bader's analysis of the density", "program": "our DFT code", "known_error": "In our tests on over 100 crystals, our DFT code's and VASP's mean charges of an element differed by 0.01 e in the median, and by about 0.3 e at most, in perchlorates, where our DFT code's match a calculation with all the electrons."}, "notes": ["Sites are numbered by element in the order of the structure's list, and are given only where an element's atoms differ by 0.05 e or more.", "A Bader charge is not an oxidation state: in a salt it's usually smaller, and in an alloy it also counts how the atoms share the space.", "Our own script averages the atoms' charges, and gives any maximum of the density on a bond between two like atoms of a non-metal or metalloid to those atoms.", "Electrons between the atoms, as in an electride, count as an atom's unless the density has a maximum there."], "caution": "The crystal's structure or ground state is in some doubt; see the notes after the results.", "values": {"mean_charges_e": {"Sc": 1.36, "Mg": 1.21, "Pd": -3.77}, "charges_of_unlike_sites_e": {"Mg1": 1.48, "Mg2": 0.93}, "mean_basin_volumes_Å3": {"Sc": 13.1, "Mg": 8.8, "Pd": 44.5}}, "structure": {"cell": {"a": 6.7}, "sites": [["Sc", "4a", 0, 0, 0], ["Mg", "4b", 0.5, 0.5, 0.5], ["Mg", "4c", 0.25, 0.25, 0.25], ["Pd", "4d", 0.75, 0.75, 0.75]], "relaxed_in": "r²SCAN", "starting_structure": "a calculated one from the Open Quantum Materials Database"}, "ground_state": {"method": "r²SCAN", "program": "our DFT code", "energy_above_hull_meV_per_atom": 76, "magnetic_order": "none"}, "notes_on_the_results": {"notes": ["The remaining notes are on the crystal's structure and ground state.", "Another structure of this formula, one from OQMD in space group Cmcm, lies 59 meV per atom below the crystal."]}, "run_times": {"this_property": ["Our DFT code, r²SCAN single point with Bader charges (4 atoms, 14×14×14 k-mesh): 14 s on 4 vCPUs (Intel Xeon)."]}}